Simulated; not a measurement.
{"formula": "Y3RuRh2", "space_group": "Cmmm", "property": "orbital make-up of the electronic states", "method": {"name": "r²SCAN, with Löwdin's projections of the states", "program": "our DFT code", "known_error": "In our tests on 61 crystals, our DFT code and VASP agreed within 0.05 eV on a centre and 1 point on a share nine times in ten, but another choice of orbitals often changes a share by 10 to 60% of itself, and typically moves a centre by 0.1 eV, or by 0.3 for an early metal's d and 0.7 for a metal's p."}, "notes": ["Our DFT code projects the states on free atoms' orbitals, made orthogonal by Löwdin's method, and our own script averages over energy, so counts and shares are approximate.", "A shell's centre is the mean energy of the middle 80% of its filled states, over all its element's atoms, and its marks are the means around their 10% and 90% points. Its count includes its share of the bonds, so a formally empty shell has one too.", "Energies are from the Fermi level, and states are counted down to −12 eV, or −17 for Y 4d. A shell may have gaps between its marks, so its centre is a mean and needn't be a level. Weight in a distant band can pull a mark far out, and the centre too.", "Densities of states are of both spins, and are converged to about 5%, except beside narrow peaks and in dips. Those at the Fermi level are averaged over about 0.1 eV, so beside a steep edge they take in its tail.", "The rest of the states lies in shells that aren't named, such as most elements' outer s, or in no orbital, as between the atoms. Most metals' empty p shells aren't projected on, so their neighbours' counts and shares take in part of that weight.", "The d shell of Y is wide enough to take in part of the neighbours' states, so its weight in the filled states and at the Fermi level can be too high."], "structure": {"cell": {"a": 4.818, "b": 14.451, "c": 6.812}, "sites": [["Y", "4k", 0, 0, 0.2481], ["Y", "8n", 0, 0.3325, 0.2475], ["Ru", "4i", 0, 0.1664, 0], ["Rh", "2b", 0.5, 0, 0], ["Rh", "2c", 0.5, 0, 0.5], ["Rh", "4j", 0, 0.1659, 0.5]], "relaxed_in": "r²SCAN", "starting_structure": "a calculated one from the Alexandria database"}, "values": {"filled_shells": {"Y 4d": {"electrons_per_atom": 2.0, "centre_eV": -2.19, "lower_mark_eV": -3.4, "upper_mark_eV": -0.6}, "Ru 4d": {"electrons_per_atom": 7.5, "centre_eV": -1.58, "lower_mark_eV": -2.9, "upper_mark_eV": -0.8}, "Rh 4d": {"electrons_per_atom": 8.4, "centre_eV": -2.28, "lower_mark_eV": -3.2, "upper_mark_eV": -1.2}}, "states_at_the_fermi_level_per_eV_per_atom": 0.35, "mean_states_per_eV_per_atom_in_ranges_from_the_fermi_level": {"−1.5 to 0 eV": 1.04, "−0.3 to 0 eV": 0.43, "0 to 0.3 eV": 0.37, "0 to 1.5 eV": 0.49}, "shares_at_the_fermi_level_percent": {"Y 4d": 39, "Rh 4d": 22, "Ru 4d": 13, "the rest": 27}, "states_at_the_fermi_level_per_eV_per_atom_of_its_element": {"Y 4d": 0.27, "Ru 4d": 0.27, "Rh 4d": 0.23}}, "ground_state": {"method": "r²SCAN", "program": "our DFT code", "energy_above_hull_meV_per_atom": 0, "magnetic_order": "none"}, "notes_on_the_results": {"notes": ["Within 1.5 eV of the Fermi level the density of states, per eV and atom and averaged over about 0.1 eV, is highest (2.01) at the lower end of that range. Within 1.5 eV of the Fermi level it is lowest (0.29) at +0.40 eV."]}, "run_times": {"this_property": ["Our DFT code, r²SCAN single point with density of states (12 atoms, 320 k-points, 2,250-point k-mesh for the density of states): 45 s on 16 vCPUs (AMD EPYC)."]}}